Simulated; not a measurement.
{"formula": "SrLa3Cu2O8", "space_group": "Amm2", "property": "magnetic ground state among collinear orders", "method": {"name": "r²SCAN", "program": "dft", "known_error": "On oxides and halides that come out as metals without a U in our tests, it told rightly whether a magnet has a net moment or is an antiferromagnet in 25 of 44, and gave moments to 32 of 38 that have no magnetic order. Its competing phases and elements may have used any of our builds. Put on one zero, their energies agreed within 0.13 meV per atom in nine of ten, but about one magnetic run in fifty ended in another state."}, "notes": ["The moments are spins alone, and a site's is that within a sphere whose radius is about 0.4 of its atom's shortest bond.", "A label such as Cu1 counts that element's sites, in the structure's order.", "Without a U, r²SCAN can turn an insulating oxide or halide with moments into a metal.", "r²SCAN can give a metal moments that are too large, or that the real one lacks, and can choose the wrong order."], "caution": "Some of these results are doubtful; see the notes after them.", "structure": {"cell": {"a": 5.373, "b": 5.372, "c": 12.912}, "sites": [["Sr", "2a", 0, 0, 0], ["La", "2a", 0, 0, 0.2788], ["La", "2b", 0.5, 0, 0.5034], ["La", "2b", 0.5, 0, 0.7813], ["Cu", "2a", 0, 0, 0.6409], ["Cu", "2b", 0.5, 0, 0.1379], ["O", "2a", 0, 0, 0.4686], ["O", "2a", 0, 0, 0.8039], ["O", "2b", 0.5, 0, 0.3259], ["O", "2b", 0.5, 0, 0.9579], ["O", "8f", 0.2539, 0.2527, 0.6441]], "relaxed_in": "r²SCAN", "starting_structure": "a calculated one from the Materials Project"}, "values": {"magnetic_order": "ferrimagnetic", "kind_of_order_is_decided_in_this_method": false, "net_moment_μB_per_formula_unit": 1.0, "magnetisation_T": 0.063, "site_moments_μB": {"Cu1": 0.75, "Cu2": -0.28, "O1": 0.11, "O2": 0.15, "O3": 0.03, "O4": 0.04, "O5": 0.05}, "spin_polarisation_at_fermi_level_percent": -90, "whole_band_gap_of_the_insulating_spin_eV": 0.76, "list_of_orders": [{"order": "the ground state's order (spins opposed in all of the Cu1–Cu2 pairs at 3.80 Å, none of the Cu1–Cu1 pairs at 5.37 Å, all of the Cu1–Cu2 pairs at 6.96 Å and none of the Cu1–Cu1 pairs at 6.99 Å)", "energy_meV_per_magnetic_atom": 0}, {"order": "spins opposed in all of the Cu1–Cu2 pairs at 3.80 Å, none of the Cu1–Cu1 pairs at 5.37 Å, none of the Cu1–Cu2 pairs at 6.96 Å and all of the Cu1–Cu1 pairs at 6.99 Å", "energy_meV_per_magnetic_atom": 1.0}, {"order": "spins opposed in all of the Cu1–Cu1 pairs at 5.37 Å and half at 6.99 Å (0.6 μB on only half of the Cu)", "energy_meV_per_magnetic_atom": 109}]}, "ground_state": {"method": "r²SCAN", "program": "dft", "energy_above_hull_meV_per_atom": 9}, "notes_on_the_results": {"notes": ["By their coarse meshes of k-points, the list's energies can be several meV off.", "The polarisation is averaged over about 0.1 eV, and is negative since it favours the minority spin.", "The magnetic order is undecided, since the lowest states are too close to rank with confidence. One of them has opposed spins and no net moment, and the values are for another. The pairs that O bridges at over 140° are Cu–O–Cu at 3.80 Å (176°), all opposed.", "No state is clearly lower than this one, of those found from ten collinear starts. The list's distances and energies, per magnetic atom, are from rougher runs with fewer k-points, on the structure relaxed from parallel spins. Some spins of a parallel start turned over by themselves, so there is no relaxed parallel state to compare with. The list leaves out further states, from +120 up. The atoms that count as magnetic here are half of the Cu.", "It is a half-metal, with its gap in the majority spin. The polarisation's average reaches an edge of that gap, so the polarisation isn't a half-metal's 100% in the other spin, and the crystal may only be near one."]}}